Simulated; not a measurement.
{"material": "an amorphous solid of 38.3% CaO, 18.5% Al₂O₃, 36.8% SiO₂, 6.5% MgO by moles", "nominal_atomic_percent": {"Al": 12.65, "Ca": 13.09, "Mg": 2.21, "O": 59.46, "Si": 12.59}, "how_its_cells_were_made": "The learned potential PET-MAD-S 1.6 cooled 6 melts of about 100 atoms (starting temperature 3700 to 4200 K) at 82 to 93 K/ps, with its pressure corrected to DFT's, to 45% of their starting temperature, and then to 300 K in a few ps. VASP, in r²SCAN+rVV10 without spin, then relaxed each glass's atoms and volume at 0 K. Springs kept the hot anions from pairing. So fast a quench leaves more disorder than a real glass has, and the composition may really crystallise or unmix.", "cell": "Number 1 of 6. One cell's values scatter about the glass's.", "atoms_in_the_cell": {"Al": 12, "Ca": 13, "Mg": 2, "O": 59, "Si": 13}, "structure": {"method": "A learned potential's quench, last relaxed in r²SCAN+rVV10 by our DFT code.", "cubic_cell_side_angstrom": 10.827, "positions_angstrom": {"Al": [[1.81, 2.0, 5.88], [10.05, 5.03, 9.42], [6.13, 5.36, 0.88], [10.02, 3.12, 7.1], [5.97, 2.67, 7.75], [1.75, 10.32, 3.97], [5.85, 3.27, 3.11], [0.45, 2.37, 10.18], [3.45, 10.8, 7.53], [1.6, 7.16, 10.52], [1.85, 6.94, 4.01], [4.23, 1.15, 4.58]], "Ca": [[4.98, 10.48, 1.98], [3.8, 2.85, 0.61], [8.79, 7.3, 0.15], [1.14, 4.67, 1.27], [8.61, 3.55, 1.45], [4.64, 5.6, 6.35], [5.12, 8.16, 9.28], [10.27, 8.09, 5.94], [2.76, 9.84, 10.26], [7.17, 7.02, 3.43], [10.64, 8.77, 2.36], [4.5, 8.87, 5.0], [10.29, 2.22, 4.0]], "Mg": [[10.53, 9.71, 9.98], [1.13, 5.18, 6.47]], "O": [[3.12, 0.71, 0.91], [7.69, 8.88, 7.06], [4.3, 0.2, 6.05], [2.82, 6.38, 0.75], [0.96, 8.67, 0.25], [7.26, 8.66, 9.76], [3.11, 2.64, 4.83], [9.34, 9.82, 0.74], [4.5, 2.65, 8.75], [10.46, 4.64, 7.8], [5.86, 3.68, 1.39], [6.27, 9.35, 3.66], [7.46, 3.14, 3.81], [1.24, 7.11, 7.01], [10.2, 3.7, 10.59], [7.29, 1.85, 8.44], [10.01, 2.04, 8.61], [3.46, 10.58, 3.73], [2.49, 1.61, 7.48], [8.34, 5.5, 9.36], [3.35, 7.56, 3.2], [1.04, 10.75, 2.39], [10.23, 4.35, 2.94], [5.78, 5.69, 10.01], [2.86, 4.29, 7.34], [9.5, 1.45, 2.11], [0.54, 3.16, 5.96], [8.98, 9.5, 3.8], [2.97, 3.94, 2.47], [6.37, 4.36, 7.76], [6.01, 7.24, 5.4], [0.91, 6.49, 2.56], [0.21, 6.13, 10.36], [8.49, 6.73, 5.79], [4.2, 8.63, 0.81], [1.08, 0.71, 5.01], [8.39, 1.34, 10.71], [0.76, 0.56, 10.49], [7.35, 0.07, 2.06], [5.28, 6.49, 1.89], [2.65, 5.39, 4.79], [5.14, 1.69, 3.2], [1.26, 8.66, 4.35], [3.84, 7.72, 6.91], [9.31, 6.97, 2.88], [8.78, 2.6, 5.99], [4.37, 10.28, 8.88], [2.08, 9.64, 7.57], [0.21, 6.16, 4.86], [7.59, 0.68, 4.7], [1.17, 2.42, 1.16], [7.76, 5.66, 1.3], [9.68, 8.26, 8.84], [6.03, 2.37, 6.0], [4.96, 4.38, 4.17], [6.53, 6.8, 7.84], [8.91, 10.57, 8.71], [2.03, 3.07, 9.62], [2.67, 7.66, 9.21]], "Si": [[8.72, 0.4, 1.21], [3.36, 4.14, 3.99], [2.41, 8.01, 7.61], [7.23, 7.39, 6.45], [3.86, 7.27, 1.66], [7.6, 10.27, 3.63], [6.84, 5.5, 8.79], [2.98, 3.01, 8.3], [7.42, 2.22, 5.17], [8.28, 9.04, 8.59], [1.52, 0.86, 1.17], [10.39, 5.9, 3.37], [8.59, 1.28, 9.09]]}}, "density": {"method": "The volume that VASP's r²SCAN+rVV10 gave after the learned potential's quench.", "known_error": "It was 4% from the measured density (root mean square) in 45 oxide glasses and dense films.", "g_per_cm3": 2.88}, "thermal_conductivity": {"method": "Calculated by the harmonic theory of Allen and Feldman, in r²SCAN+rVV10 without spin, by our plane-wave PAW DFT code. That relaxed the cell's atoms again at its volume, to 0.003 eV/Å, and found its force constants by perturbation theory, at 500 eV and Γ. They were interpolated to 4×4×4 wavevectors, with the long-ranged forces of the Born charges. A mode's diffusivity sums its couplings to the others by the heat flux, and we gave that sum's delta function a Gaussian's standard deviation of 1.3 meV, which is four spacings of the lower half of the modes. The modes have Bose–Einstein statistics, and the structure is frozen at every temperature. Anharmonicity, the long free paths of sound waves, any electrons' heat and a film's interfaces are left out.", "known_error": "It usually reads low, and it failed its check on films. For about 55 bulk oxide glasses at room temperature, it gave a median 0.8 of the measured value, and 0.65 to 1.1 for eight in ten. About a quarter of those were measured as diffusivities, which we multiplied by our own heat capacities. For 19 oxide and nitride films the median was 0.8 too, but that range was 0.5 to 1.6, and it predicted the changes between one laboratory's films no better than assuming none. In–Zn and In–Ga–Zn oxides read 0.45 to 0.75, and no oxide of Hf or Zr could be checked. Other temperatures are nearly unchecked, and the cold values can be much lower still, as Si₃N₄'s was at 100 K.", "cautions": ["Some of these results are doubtful; see the notes after them."], "at_300_k_w_per_m_k": 0.987, "along_x_y_and_z_at_300_k_w_per_m_k": [0.944, 1.03, 0.991], "by_temperature_w_per_m_k": {"100 K": 0.489, "150 K": 0.692, "200 K": 0.827, "250 K": 0.921, "300 K": 0.987, "400 K": 1.07, "500 K": 1.12, "600 K": 1.15}, "notes_on_the_results": {"cautions": ["In this cell, some interpolated modes away from Γ are imaginary, and are left out."]}}, "dielectric_response": {"method": "Perturbation theory in r²SCAN+rVV10 by our DFT code, on a shifted 2×2×2 mesh, with the ions' part from the harmonic modes at Γ. One soft mode can dominate that part in a cell.", "known_error": "These weren't themselves checked against measurements. In 356 oxide cells both constants were a median 2% above those of a method in VASP, whose static constant erred by about 25% against measured oxides. That one was 1.6 to 1.8 times too high for five of nine films with much La or Zr, and only 0.4 to 0.6 of the four highest measured constants, those of Nb₂O₅, SrTa₂O₆, LaLuO₃ and a bismuth borate.", "electronic_dielectric_constant": 2.71, "static_dielectric_constant": 8.84, "mean_born_charges_e": {"Al": 2.64, "Ca": 2.36, "Mg": 2.04, "O": -1.79, "Si": 3.03}}, "run_times": ["r²SCAN+rVV10 relaxation, perturbation theory with a field and Allen–Feldman sums in our DFT code (99 atoms): 393 s on 16 vCPUs (AMD EPYC)."]}